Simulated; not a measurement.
{"formula": "TiTa3B8", "space_group": "P6/mmm", "property": "orbital make-up of the electronic states", "method": {"name": "r²SCAN, with Löwdin's projections of the states", "program": "our DFT code", "known_error": "In our tests on 61 crystals, our DFT code and VASP agreed within 0.05 eV on a centre and 1 point on a share nine times in ten, but another choice of orbitals often changes a share by 10 to 60% of itself, and typically moves a centre by 0.1 eV, or by 0.3 for an early metal's d and 0.7 for a metal's p."}, "notes": ["Our DFT code projects the states on free atoms' orbitals, made orthogonal by Löwdin's method, and our own script averages over energy, so counts and shares are approximate.", "A shell's centre is the mean energy of the middle 80% of its filled states, over all its element's atoms, and its marks are the means around their 10% and 90% points. Its count includes its share of the bonds, so a formally empty shell has one too.", "Energies are from the Fermi level, and states are counted down to −17 eV. A shell may have gaps between its marks, so its centre is a mean and needn't be a level. Weight in a distant band can pull a mark far out, and the centre too.", "Densities of states are of both spins, and are converged to about 5%, except beside narrow peaks and in dips. Those at the Fermi level are averaged over about 0.1 eV, so beside a steep edge they take in its tail.", "The rest of the states lies in shells that aren't named, such as most elements' outer s, or in no orbital, as between the atoms. Most metals' empty p shells aren't projected on, so their neighbours' counts and shares take in part of that weight.", "These states are calculated without spin–orbit coupling, which would split Ta 5d."], "structure": {"cell": {"a": 3.078, "c": 13.107}, "sites": [["Ti", "1a", 0, 0, 0], ["Ta", "1b", 0, 0, 0.5], ["Ta", "2e", 0, 0, 0.2486], ["B", "4h", "1/3", "2/3", 0.1203], ["B", "4h", "1/3", "2/3", 0.3736]], "relaxed_in": "r²SCAN", "starting_structure": "a calculated one, made by putting other elements into a structure from the Materials Project or the Crystallography Open Database and relaxing it with the learned potential PET-OMat"}, "values": {"filled_shells": {"Ti 3d": {"electrons_per_atom": 2.9, "centre_eV": -3.68, "lower_mark_eV": -8.6, "upper_mark_eV": -0.7}, "Ta 5d": {"electrons_per_atom": 4.0, "centre_eV": -5.05, "lower_mark_eV": -10.7, "upper_mark_eV": -1.0}, "B 2p": {"electrons_per_atom": 2.5, "centre_eV": -6.57, "lower_mark_eV": -11.3, "upper_mark_eV": -3.4}}, "states_at_the_fermi_level_per_eV_per_atom": 0.25, "mean_states_per_eV_per_atom_in_ranges_from_the_fermi_level": {"−1.5 to 0 eV": 0.17, "−0.3 to 0 eV": 0.22, "0 to 0.3 eV": 0.3, "0 to 1.5 eV": 0.39}, "shares_at_the_fermi_level_percent": {"Ta 5d": 53, "B 2p": 24, "Ti 3d": 20, "the rest": 3}, "states_at_the_fermi_level_per_eV_per_atom_of_its_element": {"Ti 3d": 0.61, "Ta 5d": 0.54, "B 2p": 0.091}}, "ground_state": {"method": "r²SCAN", "program": "our DFT code", "energy_above_hull_meV_per_atom": 39, "magnetic_order": "none"}, "notes_on_the_results": {"notes": ["Within 1.5 eV of the Fermi level the density of states, per eV and atom and averaged over about 0.1 eV, is highest (0.45) at the upper end of that range. Within 1.5 eV of the Fermi level it is lowest (0.091) at the lower end of that range."]}, "run_times": {"this_property": ["Our DFT code, r²SCAN single point with density of states (12 atoms, 507 k-points, 3,125-point k-mesh for the density of states): 8 s on 16 vCPUs (AMD EPYC)."]}}